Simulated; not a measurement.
{"fragment": "CH3CH(CH3)OH", "formula": "C3H8O", "covered_by": "Cl*, 9 in the cell, or 8.0 a nm²", "face": "Mo(110)", "about": "Part of a network of reactions for the thermal atomic layer deposition of Mo on itself. The slab was cut from the crystal at rev-vdW-DF2's lattice (a = 3.149 Å), and is 6.7 Å thick, with its lowest 50% of atoms held. In rev-vdW-DF2's tests of this slab with Cl, CO and an adatom, a finer k-mesh than the energies' moved an energy of adsorption by up to 0.03 eV (1.5%), a wider cell (where the site was the same) by 0.02 eV (0.8%), and more held layers by 0.02 eV (0.9%), where the percentages are of those energies' mean size. ", "method": "Plane-wave PAW DFT in our DFT code. rev-vdW-DF2 made the structures and vibrations, from starts that learned potentials proposed, and r²SCAN+rVV10, optB88-vdW and RPBE are single points on those structures. optB88-vdW is close kin to rev-vdW-DF2, so their agreement shows little. RPBE has no dispersion, so it binds large fragments too weakly, to the slab and to each other. A star marks what is adsorbed. Energies are electronic, with no zero-point energy unless they say so. PET-MAD ran with D3 dispersion. The slab is Mo64, with its lowest 32 atoms held, in a cell of 1.12 nm² by 25 Å, with a dipole correction. Its k-mesh is 2×2 shifted for structures and 3×3 for energies, which are extrapolated from a Gaussian smearing of 0.2 eV. Each energy had a search for lower electronic states. rev-vdW-DF2's also tested for a magnet, and the other methods have spin only where it found one. In a bond or a structure the slab's atoms are marked (s) and the layer's (l), and z is from the slab's highest atom under the layer alone. Atoms count as bonded within 1.22 times the sum of their covalent radii plus 0.1 Å, and hollows of different stacking aren't told apart. Wavenumbers are with the slab held still, so by the reduced mass the stretch of a bond to one of its atoms is too low, by up to about half where that atom is much the lighter. The layer is held still too, so the stretch of a heavy atom's bond to one of its light atoms can be several times too low. The layer's copies are spectators, and whatever the equation names is added to them. Every structure has that same count, which stay whole on the slab but are arranged anew, and its energy is taken against the layer alone, as its own search arranged it, which needn't be the lowest way. What is added can squeeze the spectators into the rest of a small cell, which can cost more than on a wide face at this coverage. Only a metal atom that is added, bare or in a complex, may bond to spectators, and not if one of its ligands is their like. Any other bond to one counts as another species, and so as another step. Whether such a layer would form, or last at a process's temperature, isn't tested here.", "the_layer_alone_in_rev-vdW-DF2": {"copies_by_their_bonds": {"Cl to 3 Mo": 8, "Cl to 4 Mo": 1}}, "known_errors": ["Against 9 binding energies of H, O and small molecules on Ru, Rh and Ir, derived from measurements, the mean absolute error was 0.33 eV (29% of the mean size) in rev-vdW-DF2, 0.49 (43%) in r²SCAN+rVV10, 0.33 (29%) in optB88-vdW and 0.29 (25%) in RPBE. In rev-vdW-DF2, all of them were too strong. RPBE's error is mostly that of NH₃ and two alkanes, which it binds too weakly or not at all. In rev-vdW-DF2, 7 differences between them of over 0.2 eV (0.61 on average) were 25% off, and 100% had the right sign. So rev-vdW-DF2 missed our pass mark (0.2 eV and 25%, with differences under 50% off and 85% right in sign). Trends between faces are barely tested. No measured case had a halogen, a precursor or a large ligand, or was on Mo or a compound.", "That check is of clean faces. Among spectators only two values were checked, water's binding among O on Ru and CO's barrier to burning among O on Rh (with 0.44 of a layer, against the measured 0.5), and the mean absolute error was 0.18 eV (20% of the mean size) in rev-vdW-DF2, 0.33 (37%) in r²SCAN+rVV10, 0.18 (21%) in optB88-vdW and 0.27 (30%) in RPBE. These are too few for a pass.", "A lower arrangement may exist. A fragment that is no step's reactant has seldom had such a start.", "Of 161 random states and tops on covered faces, a search twice as long from another seed found one lower by over 0.1 eV for 29 (18%), by 1.12 eV at most, and only a higher one for 25. It found one for 1 of the 2 that had none.", "In 14 random cases with no spin in the narrower cells, VASP's r²SCAN+rVV10 gave the saddles' heights over their two ends within 0.008 eV of this program's on average (1.0% of their mean size), and 0.04 eV at worst."], "search": "The learned potential PET-MAD relaxed 72 starts, and then 32 changes to the lowest. Another learned potential relaxed the lowest again. DFT relaxed 5 of the proposed structures.", "reaction": "CH3CH(CH3)OH(g) → CH3CH(CH3)OH*", "its_energy_eV": {"covered": {"rev-vdW-DF2": -0.47, "r²SCAN+rVV10": -0.49, "optB88-vdW": -0.62, "RPBE": 0.69, "range": "1.31 eV, 231% of their mean size (0.15 eV without RPBE)", "signs": "differ, but only by RPBE's"}, "clean": {"rev-vdW-DF2": -1.03, "r²SCAN+rVV10": -1.19, "optB88-vdW": -1.08, "RPBE": -0.13}}, "rise_from_the_clean_face_eV": {"rev-vdW-DF2": 0.56, "r²SCAN+rVV10": 0.71, "optB88-vdW": 0.46, "RPBE": 0.82, "range": "0.36 eV, 56% of their mean size (0.25 eV without RPBE)", "signs": "agree"}, "in_rev-vdW-DF2": {"bonded": "O to 1 Mo", "bonded_on_the_clean_face": "O to 2 Mo", "bonds_to_the_slab_Å": {"O11–Mo(s)": [2.22]}, "own_bonds_Å": {"C1–C5": 1.51, "C5–C7": 1.52, "C5–O11": 1.48}, "bader_charge_e": 0.04, "bader_charges_e": {"C1": 0.03, "C5": 0.42, "C7": 0.02, "O11": -1.11}, "work_function_eV": {"the_layer_alone": 4.59, "with_it": 4.24}, "wavenumbers_cm-1": "63 93 115 134 150 227 242 287 377 418 507 584 776 890 905 920 1074 1122 1151 1287 1328 1352 1371 1377 1428 1430 1443 1452 2948 2951 3005 3012 3028 3032 3050 3099", "to_the_nearest_spectators_Å": ["H12–Cl(l) 2.01", "H6–Cl(l) 2.52", "H3–Cl(l) 2.63"], "structure_Å": "C1 0.00 0.00 3.91; H2 1.07 0.08 4.16; H3 -0.14 -0.83 3.21; H4 -0.56 -0.24 4.83; C5 -0.52 1.30 3.33; H6 -1.58 1.19 3.08; C7 -0.35 2.48 4.27; H8 -0.70 3.41 3.82; H9 0.71 2.60 4.56; H10 -0.93 2.30 5.19; O11 0.15 1.59 2.05; H12 0.83 2.31 2.21; Mo(s) 0.01 1.38 -0.16; Cl(l) 2.12 3.85 2.19; Cl(l) -2.94 -0.39 1.66; Cl(l) 0.50 -2.85 1.65"}, "run_times": ["a search for a fragment's layers with the learned potential PET-MAD (80 atoms): 1,005 s on 16 vCPUs (AMD EPYC).", "anneals by molecular dynamics, and relaxations with a learned potential, and not DFT (73 atoms): 76 s on one shared H100.", "relaxations with a learned potential, and not DFT, 2 runs (73 to 85 atoms): 2 s each on one shared H100.", "rev-vdW-DF2 relaxation of a slab in our DFT code, 10 runs (73 to 85 atoms): 45 to 423 s each on 16 vCPUs (AMD EPYC, Intel Xeon).", "rev-vdW-DF2 single point on a slab in our DFT code, with a search for lower electronic states, 4 runs (73 to 85 atoms): 20 to 343 s each on 16 vCPUs (AMD EPYC).", "a search for a fragment's poses with the learned potential PET-MAD (76 atoms): 435 s on 16 vCPUs (AMD EPYC).", "a search for a fragment's poses among spectators with the learned potential PET-MAD (85 atoms): 307 s on 16 vCPUs (Intel Xeon).", "r²SCAN+rVV10 single point on a slab in our DFT code, with a search for lower electronic states, 2 runs (73 to 85 atoms): 122 to 170 s each on 16 vCPUs (AMD EPYC).", "optB88-vdW single point on a slab in our DFT code, with a search for lower electronic states, 2 runs (73 to 85 atoms): 48 to 206 s each on 16 vCPUs (AMD EPYC, Intel Xeon).", "RPBE single point on a slab in our DFT code, with a search for lower electronic states, 2 runs (73 to 85 atoms): 36 to 58 s each on 16 vCPUs (AMD EPYC).", "rev-vdW-DF2 force constants of an adsorbate by finite differences in our DFT code, 2 runs (85 atoms): 596 to 796 s each on 16 vCPUs (AMD EPYC)."]}